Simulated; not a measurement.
{"material": "Pm-3m RuAl(100) on Pm-3m ScPt₃(100)", "family": "joints between two conductors", "design": {"substrate": "ScPt3", "film": "RuAl", "fit": 1}, "method": "One abrupt interface between two stoichiometric slabs in vacuum, at 0 K, with the film strained to the substrate. Indices are on the axes of each space group's standard setting. Each crystal was relaxed beforehand in r²SCAN+rVV10 in VASP. The learned potential PET-MAD ranked its faces and endings, and with D3 chose the arrangement, and but for magnetic metals and some other magnets set the film's thinning and inner displacements and each slab's far face, which DFT holds as they are. r²SCAN+rVV10 in our DFT code (PAW, 480 eV, dipole correction) relaxed up to 6 Å on each side of the interface, and the same atoms of each slab alone, for up to three pairs of endings. The values are those of the pair with the highest work of separation less the cost of its two cuts, which is the potential's less what the bare slabs gain in DFT.", "check_against_measurements": {"summary": "The works were compared with published values for 30 pairs. The 6 pairs of solid elements, whose values rest on estimated surface energies, were 0.27 J/m² off (root mean square), but the 24 of a metal on a carbide, nitride or boride, mostly measured as liquid drops and then raised by 28% (the median by which the solid metals' calculated surface energies exceed their liquids' measured surface tensions), were 1.3 J/m² too high on average, and their differences hardly beat predicting none (1.15 against 1.26 J/m²). The work functions of 41 faces, nearly all of elements, were 0.31 eV off, and 0.11 eV too low on average. Works between other compounds, and the distance, are unchecked. About a fifth of the library was added after this comparison: most of its magnets, ordered alloys and semimetals, every crystal of over 24 atoms, and those with Pr, Nd or a noble gas.", "properties": {"work of separation": {"bar": "missed, with an error in a change of 1.18 J/m², against a bar of 0.45 and 1.44 for predicting no change", "least_change_taken_as_resolved": "1.45 J/m²"}, "contact potential": {"bar": "missed, with an error in a change of 0.41 eV, against a bar of 0.30 and 0.82 for predicting no change", "least_change_taken_as_resolved": "0.45 eV"}}}, "warnings": ["Nothing tests how far the two crystals would react in time, or whether this interface could be grown. Other faces, endings or oxygen contents can give very different values."], "substrate": {"formula": "ScPt3", "space_group": "Pm-3m", "lattice_lengths_A": [3.973, 3.973, 3.973], "face": "(100)", "cells_in_the_ending": 1, "outer_planes_before_relaxing": "ScPt, Pt₂ at 2.0 Å", "on_the_relaxed_bare_face": "each element's outermost atom lies at a depth of 0.0 Å for Sc and 0.1 Å for Pt", "bare_work_function_eV": 4.65}, "film": {"formula": "RuAl", "space_group": "Pm-3m", "lattice_lengths_A": [2.979, 2.979, 2.979], "face": "(100)", "cells_in_the_ending": 1, "outer_planes_before_relaxing": "Ru, Al at 1.5 Å, Ru at 3.0 Å", "on_the_relaxed_bare_face": "each element's outermost atom lies at a depth of 0.0 Å for Ru and 1.4 Å for Al", "note": "The lattice lengths are the unstrained crystal's, and the bare levels the strained film's.", "bare_work_function_eV": 4.41}, "fit": "9 cells of RuAl(100) on 5 of ScPt₃(100), with [001] along [012], in 78.9 Å² and 132 atoms; the film is strained by −0.6% and −0.6% in the plane and +0.7% along its normal", "values": {"work_of_separation_J_per_m2": 4.35, "shortest_distance_across_A": 2.49, "contact_potential_eV": -0.24}, "standard_errors": {}, "definitions": {"work_of_separation_J_per_m2": "The energy to part the interface into two relaxed slabs, with the film still strained.", "shortest_distance_across_A": "The shortest distance between an atom of the substrate and one of the film.", "contact_potential_eV": "The film's work function less the substrate's, on the bare faces that join."}, "search": ["the learned potential PET-MAD, with D3's dispersion, relaxed 32 placings of 4 pairs of endings, and has a work of separation of 4.53 J/m² for this one", "ScPt₃ ends, before relaxing and in one cell of its face, in ScPt, Pt₂ at 2.0 Å", "RuAl ends, before relaxing and in one cell of its face, in Ru, Al at 1.5 Å, Ru at 3.0 Å"], "other_endings": ["in the same DFT with ScPt₃ ending in Pt₂, ScPt at 2.0 Å, which ranks 0.19 J/m² behind: contact potential −0.86 eV and work of separation 4.19 J/m², with a bare work function of 5.27 eV for ScPt₃ and Ru–Pt nearest across (its joined cell's furthest atom, of Pt, moved 0.44 Å)", "in the same DFT with ScPt₃ ending in Pt₂, ScPt at 2.0 Å and RuAl ending in Al, Ru at 1.5 Å, Al at 3.0 Å, which ranks 0.49 J/m² behind: contact potential −2.11 eV and work of separation 3.96 J/m², with a bare work function of 5.27 eV for ScPt₃, a bare work function of 3.17 eV for RuAl and Al–Pt nearest across (its joined cell's furthest atom, of Pt, moved 0.26 Å)"], "bonding": "shortest distance across 2.49 Å (Ru–Pt, the film's atom first); contacts within 1.17 times their covalent radii and 0.7 Å of both atoms' shortest: Ru–Pt 19.0 per nm² at 2.49–3.18 Å, Ru–Sc 17.7 per nm² at 2.50–3.24 Å, Al–Sc 1.3 per nm² at 3.40 Å", "structure": {"cell_A": [[3.973, 7.947, 0.0], [-7.947, 3.973, 0.0], [0.0, 0.0, 35.84]], "symbols": "Pt Pt Sc Pt Pt Pt Sc Pt Pt Pt Sc Pt Pt Pt Sc Pt Pt Pt Sc Pt Pt Pt Sc Pt Pt Pt Sc Pt Pt Pt Sc Pt Pt Pt Sc Pt Pt Pt Sc Pt Pt Pt Sc Pt Pt Pt Sc Pt Pt Pt Sc Pt Pt Pt Sc Pt Pt Pt Sc Pt Al Ru Al Ru Al Ru Al Ru Al Ru Al Ru Al Ru Al Ru Al Ru Al Ru Al Ru Al Ru Al Ru Al Ru Al Ru Al Ru Al Ru Al Ru Al Ru Al Ru Al Ru Al Ru Al Ru Al Ru Al Ru Al Ru Al Ru Al Ru Al Ru Al Ru Al Ru Al Ru Al Ru Al Ru Al Ru Al Ru", "substrate_atoms": 60, "positions_from_the_learned_potential_A": [[-3.97, 5.96, 6.82], [-1.99, 3.97, 6.82], [-3.97, 3.97, 8.67], [-1.99, 5.96, 8.73], [-3.97, 5.96, 10.7], [-1.99, 3.97, 10.7], [-3.98, 3.96, 12.66], [-1.99, 5.97, 12.66], [-4.01, 5.91, 14.61], [-2.02, 4.01, 14.64], [-4.15, 4.08, 16.79], [-1.95, 6.04, 16.52], [-3.97, 9.93, 6.82], [-1.99, 7.95, 6.82], [-3.97, 7.95, 8.67], [-1.99, 9.93, 8.73], [-3.97, 9.93, 10.7], [-1.99, 7.95, 10.7], [-3.95, 7.93, 12.65], [-1.96, 9.94, 12.67], [-3.9, 9.88, 14.62], [-1.93, 7.98, 14.65], [-4.02, 7.72, 16.63], [-1.96, 9.75, 16.82], [-0.0, 1.99, 6.82], [-5.96, 3.97, 6.82], [-7.94, 3.97, 8.67], [-5.96, 5.96, 8.73], [-0.0, 1.99, 10.7], [-5.96, 3.97, 10.7], [-3.97, 11.91, 12.66], [-5.98, 5.94, 12.66], [-0.09, 2.01, 14.63], [-5.98, 3.93, 14.68], [3.9, 7.86, 16.63], [-6.2, 5.93, 16.56], [-0.0, 5.96, 6.82], [1.99, 3.97, 6.82], [0.0, 3.97, 8.67], [1.99, 5.96, 8.73], [-0.0, 5.96, 10.7], [-5.96, 7.95, 10.7], [-0.02, 3.97, 12.65], [2.0, 5.95, 12.65], [0.04, 6.02, 14.58], [-5.97, 7.9, 14.58], [0.03, 4.23, 16.58], [2.13, 5.86, 16.48], [-0.0, 9.93, 6.82], [1.99, 7.95, 6.82], [0.0, 7.95, 8.67], [-1.99, 1.99, 8.73], [-0.0, 9.93, 10.7], [1.99, 7.95, 10.7], [0.0, 7.98, 12.65], [-2.01, 2.0, 12.67], [-3.96, 2.02, 14.77], [2.0, 7.98, 14.63], [0.24, 7.98, 16.72], [-1.94, 2.29, 16.77], [-1.86, 9.5, 29.02], [-3.85, 8.83, 27.74], [-1.86, 9.5, 26.19], [-3.85, 8.83, 24.73], [-1.87, 9.48, 23.26], [-3.85, 8.84, 21.75], [-1.91, 9.55, 20.23], [-3.98, 9.15, 18.69], [-4.51, 4.2, 29.02], [-6.5, 3.53, 27.74], [-4.51, 4.2, 26.19], [-6.5, 3.54, 24.73], [-4.48, 4.21, 23.26], [-6.44, 3.54, 21.8], [-4.4, 4.21, 20.18], [-6.42, 3.76, 18.7], [-3.19, 6.85, 29.02], [-5.17, 6.18, 27.74], [-3.19, 6.85, 26.19], [-5.17, 6.18, 24.73], [-3.18, 6.84, 23.27], [-5.12, 6.19, 21.79], [-3.19, 6.86, 20.24], [-5.13, 6.25, 18.86], [0.79, 8.17, 29.02], [-1.2, 7.51, 27.74], [0.79, 8.17, 26.19], [-1.2, 7.51, 24.73], [0.76, 8.16, 23.24], [-1.26, 7.49, 21.75], [0.56, 8.21, 20.33], [-1.47, 7.54, 18.65], [-1.86, 2.88, 29.02], [-3.85, 2.21, 27.74], [-1.86, 2.87, 26.19], [-3.85, 2.21, 24.73], [-1.87, 2.88, 23.24], [-3.88, 2.23, 21.76], [-1.9, 2.83, 20.34], [-3.89, 2.13, 18.7], [-0.54, 5.52, 29.02], [-2.53, 4.86, 27.74], [-0.54, 5.52, 26.19], [-2.53, 4.86, 24.73], [-0.53, 5.52, 23.23], [-2.49, 4.86, 21.72], [-0.49, 5.51, 20.15], [-2.26, 4.65, 18.66], [-4.51, 10.82, 29.02], [1.45, 6.18, 27.74], [-4.51, 10.82, 26.19], [1.45, 6.18, 24.73], [-4.52, 10.82, 23.25], [1.43, 6.18, 21.7], [-4.37, 10.87, 20.4], [1.63, 6.46, 18.87], [-7.16, 5.52, 29.02], [-1.2, 0.89, 27.74], [-7.16, 5.52, 26.19], [-1.2, 0.89, 24.73], [-7.16, 5.53, 23.25], [-1.23, 0.87, 21.77], [-7.09, 5.46, 20.45], [-1.46, 0.76, 18.86], [-5.84, 8.17, 29.02], [0.12, 3.53, 27.74], [-5.84, 8.17, 26.19], [0.12, 3.54, 24.73], [2.1, 4.21, 23.23], [0.13, 3.53, 21.71], [2.09, 4.19, 20.24], [0.11, 2.85, 18.65]], "relaxed_positions_A": [[-3.97, 5.96, 6.82], [-1.99, 3.97, 6.82], [-3.97, 3.97, 8.67], [-1.99, 5.96, 8.73], [-3.97, 5.96, 10.7], [-1.99, 3.97, 10.7], [-3.98, 3.96, 12.67], [-1.98, 5.97, 12.66], [-3.99, 5.91, 14.61], [-2.01, 4.0, 14.64], [-4.13, 4.06, 16.81], [-1.94, 6.02, 16.54], [-3.97, 9.93, 6.82], [-1.99, 7.95, 6.82], [-3.97, 7.95, 8.67], [-1.99, 9.93, 8.73], [-3.97, 9.93, 10.7], [-1.99, 7.95, 10.7], [-3.96, 7.94, 12.66], [-1.97, 9.94, 12.67], [-3.92, 9.89, 14.63], [-1.95, 7.97, 14.65], [-4.0, 7.71, 16.65], [-1.97, 9.76, 16.78], [0.0, 1.99, 6.82], [-5.96, 3.97, 6.82], [-7.94, 3.97, 8.67], [-5.96, 5.96, 8.73], [-0.0, 1.99, 10.7], [-5.96, 3.97, 10.7], [-3.97, 11.91, 12.68], [-5.97, 5.94, 12.66], [-0.07, 2.01, 14.62], [-5.98, 3.94, 14.68], [3.92, 7.89, 16.65], [-6.16, 5.94, 16.56], [0.0, 5.96, 6.82], [1.99, 3.97, 6.82], [0.0, 3.97, 8.67], [1.99, 5.96, 8.73], [-0.0, 5.96, 10.7], [-5.96, 7.95, 10.7], [-0.01, 3.98, 12.66], [2.0, 5.96, 12.66], [0.03, 6.02, 14.6], [-5.95, 7.91, 14.59], [0.03, 4.19, 16.56], [2.14, 5.85, 16.52], [0.0, 9.93, 6.82], [1.99, 7.95, 6.82], [0.0, 7.95, 8.67], [-1.99, 1.99, 8.73], [-0.0, 9.93, 10.7], [1.99, 7.95, 10.7], [0.01, 7.98, 12.67], [-2.0, 2.0, 12.67], [-3.96, 2.01, 14.75], [2.01, 7.97, 14.64], [0.23, 7.98, 16.74], [-1.94, 2.25, 16.74], [-1.87, 9.49, 29.07], [-3.86, 8.83, 27.79], [-1.87, 9.49, 26.24], [-3.86, 8.83, 24.78], [-1.88, 9.46, 23.3], [-3.86, 8.81, 21.77], [-1.9, 9.52, 20.26], [-3.96, 9.15, 18.72], [-4.52, 4.2, 29.07], [-6.5, 3.53, 27.79], [-4.52, 4.19, 26.24], [-6.5, 3.53, 24.78], [-4.48, 4.22, 23.3], [-6.44, 3.52, 21.84], [-4.41, 4.2, 20.2], [-6.39, 3.64, 18.75], [-3.19, 6.84, 29.07], [-5.18, 6.18, 27.79], [-3.19, 6.84, 26.24], [-5.18, 6.18, 24.78], [-3.19, 6.83, 23.3], [-5.12, 6.19, 21.8], [-3.23, 6.85, 20.2], [-5.23, 6.22, 18.89], [0.78, 8.17, 29.07], [-1.21, 7.5, 27.79], [0.78, 8.17, 26.24], [-1.21, 7.5, 24.78], [0.75, 8.16, 23.27], [-1.27, 7.48, 21.76], [0.57, 8.21, 20.36], [-1.44, 7.53, 18.68], [-1.87, 2.87, 29.07], [-3.86, 2.21, 27.79], [-1.87, 2.87, 26.24], [-3.86, 2.21, 24.78], [-1.87, 2.88, 23.27], [-3.9, 2.23, 21.8], [-1.93, 2.82, 20.36], [-3.9, 2.14, 18.72], [-0.54, 5.52, 29.07], [-2.53, 4.85, 27.79], [-0.54, 5.52, 26.24], [-2.53, 4.86, 24.78], [-0.53, 5.51, 23.27], [-2.49, 4.87, 21.73], [-0.48, 5.52, 20.18], [-2.25, 4.68, 18.68], [-4.52, 10.82, 29.07], [1.44, 6.18, 27.79], [-4.52, 10.82, 26.24], [1.44, 6.18, 24.78], [-4.52, 10.8, 23.28], [1.42, 6.18, 21.74], [-4.38, 10.87, 20.44], [1.65, 6.5, 18.87], [-7.17, 5.52, 29.07], [-1.21, 0.88, 27.79], [-7.17, 5.52, 26.24], [-1.21, 0.88, 24.78], [-7.16, 5.54, 23.28], [-1.23, 0.87, 21.81], [-7.12, 5.43, 20.46], [-1.42, 0.77, 18.88], [-5.84, 8.17, 29.07], [0.12, 3.53, 27.79], [-5.84, 8.17, 26.24], [0.12, 3.53, 24.78], [2.09, 4.2, 23.26], [0.11, 3.53, 21.73], [2.08, 4.21, 20.26], [0.07, 2.9, 18.7]], "largest_force_eV_per_A": 0.075}, "run_times": ["structure search with the learned potential PET-MAD and D3 (132 atoms): 360 s on 16 vCPUs (AMD EPYC).", "r²SCAN+rVV10 relaxation of a slab in our DFT code, 7 runs (60 to 132 atoms): 45 to 363 s each on 16 vCPUs (AMD EPYC, Intel Xeon).", "r²SCAN+rVV10 single point of a slab in our DFT code, 7 runs (60 to 132 atoms): 27 to 328 s each on 16 vCPUs (AMD EPYC)."]}